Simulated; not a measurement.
{"formula": "Rb3Mg2H7", "space_group": "I4/mmm", "property": "orbital make-up of the electronic states", "method": {"name": "r²SCAN, with Löwdin's projections of the states", "program": "our DFT code", "known_error": "In our tests on 61 crystals, our DFT code and VASP agreed within 0.05 eV on a centre and 1 point on a share nine times in ten, but another choice of orbitals often changes a share by 10 to 60% of itself, and typically moves a centre by 0.1 eV, or by 0.3 for an early metal's d and 0.7 for a metal's p."}, "notes": ["Our DFT code projects the states on free atoms' orbitals, made orthogonal by Löwdin's method, and our own script averages over energy, so counts and shares are approximate.", "A shell's centre is the mean energy of the middle 80% of its filled states, over all its element's atoms, and its marks are the means around their 10% and 90% points. Its count includes its share of the bonds, so a formally empty shell has one too.", "Energies are from the valence-band top, and states are counted down to −12 eV, or −17 for Rb 4p. A shell may have gaps between its marks, so its centre is a mean and needn't be a level. Weight in a distant band can pull a mark far out, and the centre too.", "The shares of the highest filled and the lowest empty state are means over any states that are degenerate with them. Those within 0.3 eV can differ, since a flatter band nearby can outweigh that state.", "These states are calculated without spin–orbit coupling, which would split Rb 4p.", "The remaining notes are on the crystal's structure and ground state.", "The gap in r²SCAN is typically 20 to 30% too narrow, by our tests."], "caution": "Some of these results are doubtful; see the notes after them.", "structure": {"cell": {"a": 4.126, "c": 22.327}, "sites": [["Rb", "2a", 0, 0, 0], ["Rb", "4e", 0, 0, 0.183], ["Mg", "4e", 0, 0, 0.4082], ["H", "2b", 0, 0, 0.5], ["H", "4e", 0, 0, 0.3195], ["H", "8g", 0, 0.5, 0.0917]], "relaxed_in": "r²SCAN", "starting_structure": "a calculated one, made by putting other elements into a structure from the Materials Project or the Crystallography Open Database and relaxing it with the learned potential PET-OMat"}, "values": {"filled_shells": {"Rb 4p": {"electrons_per_atom": 6.0, "centre_eV": -10.09, "lower_mark_eV": -10.5, "upper_mark_eV": -9.6}, "H 1s": {"electrons_per_atom": 1.7, "centre_eV": -1.37, "lower_mark_eV": -3.2, "upper_mark_eV": -0.4}}, "shares_within_0.3_eV_of_the_valence_band_top_percent": {"H 1s": 95, "the rest": 5}, "shares_within_0.3_eV_of_the_conduction_band_bottom_percent": {"H 1s": 7, "the rest": 93}, "shares_of_the_highest_filled_state_percent": {"H 1s": 97, "the rest": 3}, "shares_of_the_lowest_empty_state_percent": {"H 1s": 11, "the rest": 89}}, "ground_state": {"method": "r²SCAN", "program": "our DFT code", "energy_above_hull_meV_per_atom": 4, "magnetic_order": "none"}, "notes_on_the_results": {"notes": ["The highest energy at which Rb 4p holds most of the states is −9.45 eV, and the next band begins 4.80 eV above that.", "The rest of the states lies in shells that aren't named, such as most elements' outer s, or in no orbital, as between the atoms. At the conduction-band bottom it is so large that the named shells are a poor description. Most metals' empty p shells aren't projected on, so their neighbours' counts and shares take in part of that weight."]}, "run_times": {"this_property": ["Our DFT code, r²SCAN single point with density of states (12 atoms, 6×6×6 k-mesh, 14×14×14 k-mesh for the density of states): 16 s on 16 vCPUs (AMD EPYC)."]}}